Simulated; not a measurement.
{"formula": "Bi2MgO4", "space_group": "C2/m", "property": "point defect", "of": {"defect": "O vacancy", "site": ["O", "4i", 0.3779, 0, 0.5502]}, "method": {"name": "r²SCAN supercell at one k-point, searched from several starting structures in PBEsol, corrected for its size, and set against HSE06's band edges", "program": "VASP 6.6.1, with our DFT code for the band edges and the permittivity, and pydefect 0.10.1 for the correction", "known_error": "Seven anion vacancies' levels were 0.6 eV from measured ones on average; formation energies were 0.5 eV off for Schottky and Frenkel pairs, nearly all in halides, and a like calculation of neutral oxygen vacancies was 0.8 eV off."}, "notes": ["In such a compound of Bi, HSE06's gap may be too wide as well as too narrow, and the levels' depths err with it. The edges' error also passes into the formation energies of charged states, and of those with a shallow or localised carrier."], "caution": "Some of these results are doubtful; see the notes after them.", "structure": {"cell": {"a": 10.306, "b": 3.365, "c": 6.701, "beta": 115.17}, "sites": [["Bi", "4i", 0.2051, 0, 0.2265], ["Mg", "2c", 0, 0, 0.5], ["O", "4i", 0.1679, 0, 0.8056], ["O", "4i", 0.3779, 0, 0.5502]], "relaxed_in": "r²SCAN", "starting_structure": "a calculated one from the Materials Project"}, "values": {"host_band_gap_eV": 3.23, "stable_charges": [2, 0], "further_charges_may_be_stable": true, "transition_levels": [{"charges": "+2/0", "above_valence_band_eV": 2.52, "below_conduction_band_eV": 0.71}], "formation_energy_with_fermi_level_at_valence_band_top_eV": {"+2": -3.12, "0": 1.91}, "formation_energy_with_fermi_level_in_mid_gap_eV": 0.1, "growth_for_these_energies": {"favours_the_defect": "most", "chemical_potentials_from_elements_at_0_K_eV": {"O": -2.14}, "in_equilibrium_with": ["the phases into which the crystal would decompose, in its place", "elemental Bi", "solid Bi₂O₃ from the Materials Project"]}, "opposite_growth": {"chemical_potentials_from_elements_at_0_K_eV": {"O": -1.1}, "in_equilibrium_with": ["the phases into which the crystal would decompose, in its place", "O₂ gas at 1000 K and 1 bar"], "adds_to_formation_energy_eV": 1.04}}, "ground_state": {"method": "r²SCAN", "program": "our DFT code", "energy_above_hull_meV_per_atom": 49, "magnetic_order": "none"}, "notes_on_the_results": {"notes": ["Charges from +2 to 0 were calculated, in a supercell of 56 atoms whose images lie 9.5 Å apart. There, at one mean-value k-point, away from Γ, VASP relaxed seven defect structures with PBEsol, and then, with r²SCAN, the best at each charge that the defect held. A relaxation stops, often at its first step in the second functional, once it is predicted to gain under 4 meV more in the first or 8 meV in the second, and that gain is counted. One that runs out of steps may have up to 50 meV left. The size correction (after Kumagai and Oba) uses a static permittivity of 8 to 42 by axis. Of two sites it is on the one that is lowest at a charge of +2, by 0.42 eV in PBEsol. Its other charges were started only there, and on another site its levels may differ.", "Aligned by the mean electrostatic potential, HSE06's valence-band top lies 0.50 eV below r²SCAN's, and its conduction-band bottom 0.21 eV above r²SCAN's, whose gap is 2.53 eV with the supercell's settings. These values leave out spin–orbit coupling, which narrows the ground state's gap by 0.08 eV. Unless it is said below, a deep level stays put while those edges move, so its depth changes by that edge's shift.", "The level (+2/0) takes more than one electron at once, but there the charge +1 lies 0.02 eV higher with its electron self-trapped (and its self-interaction taken out), so near that a negative U isn't shown.", "At a charge of +2, its nearest Bi (at first 2.14 Å away) moves about 0.5 Å outwards, and its 2 nearest Mg (at first 2.21 Å away) move about 0.25 Å outwards. At a charge of 0, its nearest Bi (at first 2.14 Å away) moves about 0.3 Å inwards, and its 2 nearest Mg (at first 2.21 Å away) move about 0.25 Å outwards.", "These energies put the crystal 49 meV per atom above its competing phases of other formulas, so it is taken as level with them, which narrows the chemical potentials' range or fixes them.", "The following capture's numbers are only for information, and aren't settled, since one of its two states is never stable. At a charge of +1 the defect can capture a hole from the valence-band top, which frees 2.54 eV. The atoms then move, by 7.8 amu^½ Å in mass-weighted distance, and give 1.41 eV to phonons, so the emission peaks at 1.13 eV. Of that relaxation, 0.36 eV is the correction for the cell's size, mostly for the ions' polarisation beyond it. The motion and its forces are only those within the cell. By the forces that set off that motion, the phonons' mean energy is 32 meV, and so the Huang–Rhys factor is 44. That makes the band 0.50 eV wide at half its height in the cold, and 0.68 eV at 300 K. The two states' parabolas cross 0.23 eV up, which is the classical barrier to capture without light. Any error in HSE06's gap passes into these energies. This capture is at the level (+2/+1), 2.54 eV above the valence-band top and 0.68 eV below the conduction-band bottom. That isn't among the levels above, since the state at a charge of +1 misses being stable by 0.02 eV where it comes nearest. In that state the electron traps itself. 49% of its orbital is on one Bi, with 14% in all on two O nearby. The Bi's 3 bonds to O, of 2.11 to 2.22 Å, lengthen by between 0.09 and 0.35 Å. The Bi moves 0.53 Å relative to those neighbours.", "No run was made at a negative charge, since the search stops where PBEsol shows no level of the defect's own for more electrons, so such a state isn't ruled out.", "With the Fermi level at the valence-band top, the formation energy is −0.58 eV at a charge of +1. By these runs that charge is never stable.", "O₂ is taken as no richer than at 1000 K and 1 bar, and all else is at 0 K. With the Fermi level less than 1.56 eV above the valence-band top its energy is below zero, so it would form until it had pushed the Fermi level back.", "The remaining notes are on the crystal's structure and ground state.", "The crystal's relaxation began in space group C2/m with 14 atoms in the primitive cell, and ended within 0.03 Å of a smaller cell in that group.", "Another structure of this formula, one built by analogy with a form of MgSb₂O₄, in space group P4_2/mbc, lies 39 meV per atom below the crystal.", "Without spin–orbit coupling, a wide gap in r²SCAN of an oxide of Bi is typically within about 10% of the measured edge of absorption."]}, "run_times": {"this_property": ["Our DFT code, r²SCAN single point, 2 runs (7 atoms): 7 s (108 k-points) and 19 s (450 k-points) on 4 vCPUs.", "Our DFT code, HSE06 single point with band energies (7 atoms, 108 k-points, bands at 3 k-points): 45 s on 16 vCPUs (Intel Xeon).", "Our DFT code, r²SCAN single point with band energies (7 atoms, 225 k-points, bands at 4 k-points): 9 s on 4 vCPUs (Intel Xeon Platinum 8488C).", "Our DFT code, r²SCAN DFPT Γ-point phonons, permittivity and Born charges with their ground state (7 atoms, 108 k-points, further k-points of its own for the field's response): 13 s on 16 vCPUs (AMD EPYC).", "pydefect, finite-size charge corrections, 14 runs: 2 to 5 s each on 4 vCPUs, summing to 52 s.", "Its runs, timed or not, include those on the perfect crystal, and any on an element, but not those behind its hull of competing phases."]}}